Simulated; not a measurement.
{"formula": "Y4C7", "space_group": "P2_1/c", "property": "point defect", "of": {"defect": "interstitial H"}, "method": {"name": "HSE06 supercell at one k-point, with the atoms relaxed from where r²SCAN left them after a search in PBEsol, and corrected for its size, with r²SCAN's changes of energy in a larger supercell of 220 atoms", "program": "VASP 6.6.1, with our DFT code for the band gap and the permittivities, and pydefect 0.10.1 for the correction", "known_error": "Hydrogen's levels were 0.09 eV from measured ones on average in eight semiconductors; those tests had no larger supercell, no relaxation in the hybrid and no host whose gap r²SCAN closes."}, "notes": ["Charges from +1 to −1 were calculated, in a supercell of 110 atoms whose images lie 11.0 Å apart. There, at one mean-value k-point, away from Γ, VASP relaxed 35 defect structures with PBEsol, and then, with r²SCAN, the best at each charge that the defect held. A relaxation stops, often at its first step in the second functional, once it is predicted to gain under 4 meV more in the first or 8 meV in the second, and that gain is counted. One that runs out of steps may have up to 50 meV left. The size correction (after Kumagai and Oba) uses a static permittivity of 25 to 53 by axis, from our DFT code's perturbation theory with r²SCAN. That functional gives this crystal next to no gap, so the permittivity is a rough one, from a coarse k-mesh that avoids the points of high symmetry.", "A shallow level's depth isn't the hybrid's own, since the model takes its mass and permittivity from the study in r²SCAN."], "caution": "Some of these results are doubtful; see the notes after them.", "structure": {"cell": {"a": 3.712, "b": 13.71, "c": 6.471, "beta": 104.61}, "sites": [["Y", "4e", 0.0542, 0.1632, 0.1605], ["Y", "4e", 0.3675, 0.0553, 0.7397], ["C", "2a", 0, 0, 0], ["C", "4e", 0.2667, 0.6049, 0.0495], ["C", "4e", 0.3805, 0.6964, 0.0472], ["C", "4e", 0.4674, 0.2162, 0.9237]], "relaxed_in": "r²SCAN", "starting_structure": "a calculated one from the Materials Project"}, "values": {"host_band_gap_eV": 0.32, "stable_charges": [1, 0], "transition_levels": [{"charges": "+1/0", "above_valence_band_eV": 0.32, "below_conduction_band_eV": 0.0, "kind": "shallow donor"}]}, "ground_state": {"method": "r²SCAN", "program": "our DFT code", "energy_above_hull_meV_per_atom": 0, "magnetic_order": "none"}, "notes_on_the_results": {"notes": ["VASP then relaxed the perfect cell and three of the defect's structures in HSE06, on the same lattice. The perfect cell's atoms moved by up to 0.02 Å, which gained 0.06 eV, and the defect's structures were given the same moves beforehand. The valence-band top is the perfect cell's highest level, moved by r²SCAN's step from its k-point to the true top. The gap of 0.32 eV is HSE06's by our DFT code on r²SCAN's structure, plus the 0.02 eV by which relaxing widened it at the cell's k-point.", "With r²SCAN, VASP also relaxed the states that are stable or nearly so in a larger supercell, of 220 atoms whose images lie 14.8 Å apart, and corrected them likewise. That changed their energies by −0.03 eV at +1. HSE06 wasn't run in that cell, and its energies at those charges are given the same changes.", "As the Fermi level rises through the gap, the defect's charge goes from +1 to 0. (+1/0) is shallow: no deeper state of its electron was found, and a hydrogen-like model with a calculated band mass of 0.24 free-electron masses binds it by under 0.01 eV. No negative state was found to be stable in the gap.", "Counting from the valence-band top, the study from r²SCAN's energies, in HSE06's gap of 0.30 eV on r²SCAN's structure, has (+1/0) shallow, under 0.01 eV from the conduction-band bottom by a hydrogen-like model.", "At a charge of +1, it has 1 C at 1.12 Å.", "In HSE06 some of the charge is in a band at a charge of 0, so that state is left out.", "The defect's own relaxation in HSE06 gained 0.05 eV at +1 and 0.04 eV at −1.", "From H₂ gas at 1000 K and 1 bar, whatever else that would form, H⁺ costs −0.27 eV with the Fermi level at the valence-band top.", "These further numbers aren't settled. A state at a charge of 0 isn't counted, since some of the charge is in a band. If it is counted, then by HSE06's own states, at +1, 0 and −1, (+1/0) lies 0.55 eV inside the conduction band. The energy of so spread an electron depends on the cell. At its one k-point, the perfect crystal's lowest empty level lies 0.72 eV above the conduction-band bottom, and the electron gains up to 0.08 eV by exchange with itself.", "Only its likeliest places were calculated, so a lower one may have been missed. With so narrow a gap in r²SCAN the bands are far from parabolic, so the band mass is rough, and so is a shallow level's depth. Only the nearest neighbours are listed, so longer bonds may be left out.", "Another form of this crystal is 4 meV per atom lower, so this one may be unstable to a distortion that this supercell can't hold.", "The remaining notes are on the crystal's structure and ground state.", "The ground state's bands, in r²SCAN, touch or overlap only slightly, and that functional can close a real gap."]}, "run_times": {"this_property": ["Our DFT code, r²SCAN single point (22 atoms, 30 k-points): 10 s on 4 vCPUs (AMD EPYC).", "Our DFT code, r²SCAN single point (22 atoms, 120 k-points): 8 s on 16 vCPUs (AMD EPYC).", "Our DFT code, r²SCAN single point with band energies, 3 runs (22 atoms): from 8 s (72 k-points, bands at 4 k-points) to 21 s (80 k-points, bands at 149 k-points) on 16 vCPUs (AMD EPYC), summing to 39 s.", "Our DFT code, HSE06 single point with band energies, 2 runs (22 atoms, 56 k-points): 4.2 min (bands at 5 k-points) and 4.7 min (bands at 3 k-points) on 16 vCPUs (AMD EPYC).", "Our DFT code, r²SCAN DFPT permittivity and Born charges with their ground state (22 atoms, 24 k-points): 1.9 min on 16 vCPUs (AMD EPYC).", "Our DFT code, r²SCAN DFPT Γ-point phonons with their ground state (22 atoms, 24 k-points): 13 min on 16 vCPUs (AMD EPYC).", "pydefect, finite-size charge corrections, 40 runs: 2 to 4 s each on 4 vCPUs (AMD EPYC), summing to 1.8 min.", "Its runs, timed or not, include those on the perfect crystal, and the semilocal search for the defect's structures."]}}